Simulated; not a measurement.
{"film": "amorphous SiOₓ with x = 1.5", "guest": "Ba", "charge": "+2", "method": "Plane-wave PAW DFT in our DFT code, at Γ, in fixed periodic cells with one added atom of the guest. Many starts were proposed by a learned potential, and r²SCAN found every structure here, with a cutoff of 330 eV, coarse grids and a held total spin. Energies are single points at those structures, with a free spin and the program's search for lower electronic states, in r²SCAN, r²SCAN+rVV10 and PBEsol at 570 eV, and in HSE06 and DD-PBE0 at 510 eV. (The cutoffs are smooth, and the program's warnings quote their upper ends, 10% higher.) Another method may prefer another site, spin or path than r²SCAN's. DD-PBE0 is PBE0 with 1/ε∞ of exact exchange, here 0.39. A full shell with a wide gap was tested for a magnetic state only in r²SCAN. There is no spin–orbit coupling, and no thermal or zero-point term. A cell's highest filled and lowest empty Kohn–Sham levels are given where they lie at the guest, shifted for its images, which can put them outside the gap.", "cells": "The film is modelled by 5 periodic cells, with no surface, which were chosen from 12 for a low energy and a wide gap. Each was built from chosen groups, with no dangling bond, by Wooten, Winer and Weaire's bond switching on our own rough springs, at a chosen 2.2 g/cm³, so its chemistry is assumed, and a deposited film has more defects. The learned potential PET-MAD-S 1.6 then relaxed each, with or without a brief anneal, and kept whichever of 60 or more local disturbances lowered it, and r²SCAN+rVV10 relaxed it to zero stress. This record uses 2 of them.", "check_against_measurements": "This film and charge haven't been checked. In the method's main check, which it missed, singly charged ions' barriers in SiO₂ and As₂Se₃ were about a quarter too low. Six looser comparisons were from 56% too low to 31% too high, and four disputed or doubtful measurements were missed by factors of 2 to 9.", "known_errors": "Cells' barriers scatter by a median 21% of their mean. A missed chain leaves a barrier too high, and a missed site too low. Searched twice as hard from another seed, 11 barriers under 2.8 eV moved by a mean of 7% (37% at worst). Higher ones are usually too high: 11 moved by a mean of 12% (39% at worst), mostly downwards. The RPA, at r²SCAN's structures, differed from 113 full shells' barriers by a mean of 4%, and VASP's r²SCAN from 14 barriers by 1%. In cells four times as large, 9 barriers at charge +1 moved by a mean of 1.4%, and 3 other saddles weren't found again. Real films have rarer and deeper traps, and other defects, than a few small cells do.", "film_alone": {"atoms_in_a_cell": {"Si": 44, "O": 66}, "density_g_per_cm3": 2.22, "r²SCAN_permittivity_at_Γ_as_a_median_of_three_cells": {"static": 4.45, "optical": 2.58}, "gap_at_Γ_eV": {"r²SCAN": 3.25, "r²SCAN+rVV10": 3.2, "PBEsol": 2.83, "HSE06": 4.02, "DD-PBE0": 5.84}}, "definitions": "A cell's barrier is the highest top on the lowest chain of hops found that takes the guest from its lowest site to a site at least 10 Å away, and counts from the lowest site. The search, in r²SCAN, pulled the guest from the low sites in many directions, ran elastic bands between some of them, converged the saddles that mattered, and relaxed to both sides of each. The other methods were run only at the first site and r²SCAN's one or two highest tops, so they can miss their own highest. It's that atom's own barrier, with no field and no other defect. The charge is the whole cell's, and the barrier has no correction for its images. The film's strain energy is that of its atoms as they stand, with the guest taken away, over the untouched film. Its lasting change compares the last site with the first, each emptied and relaxed. Two of the film's atoms count as bonded up to 0.33 Å over their covalent radii's sum, unless both are Si, Ge, B or P and they share two or more N, O or C neighbours. A bond is listed as broken or made only if their distance also changes by over 0.5 Å, and a metal's contacts with metals, Si or Ge aren't listed.", "this_charge's_mean_energy_over_the_stablest_at_mid-gap_eV": {"r²SCAN": 0.0, "HSE06": 0.0}, "mean_barrier_eV": {"r²SCAN": 1.89, "r²SCAN+rVV10": 1.86, "PBEsol": 1.65, "HSE06": 1.87, "DD-PBE0": 1.84}, "methods_spread_percent_of_r²SCAN's": 13, "methods_agree_on_the_cells'_order": true, "rates": {"about": "log₁₀ of the rate a second of such a move, from each method's mean barrier, with an assumed prefactor of 10¹³ a second, no field, and the film and the charge unchanged. An error of 0.2 eV is 1.5 powers of ten at 400 °C.", "100 °C": {"r²SCAN": -12.5, "r²SCAN+rVV10": -12.1, "PBEsol": -9.3, "HSE06": -12.3, "DD-PBE0": -11.9, "r²SCAN's_slowest_and_fastest_cells": [-14.2, -10.8]}, "400 °C": {"r²SCAN": -1.2, "r²SCAN+rVV10": -0.9, "PBEsol": 0.6, "HSE06": -1.0, "DD-PBE0": -0.8, "r²SCAN's_slowest_and_fastest_cells": [-2.1, -0.2]}}, "by_cell": {"cell 1": {"search": "215 pulls and 7 bands met 18 sites and 10 converged saddles, in 6,185 force calls, of which the last 3,611 gained little or nothing.", "barrier_eV": {"r²SCAN": 1.76, "r²SCAN+rVV10": 1.77, "PBEsol": 1.57, "HSE06": 1.68, "DD-PBE0": 1.63}, "r²SCAN": {"lowest_site": {"film's_bonds_changed": "none", "neighbours_Å": "O 2.78, O 2.79, O 2.82, O 3.01, O 3.06, O 3.12, O 3.15, O 3.15, O 3.16", "cell's_moment_μB": 0, "film's_strain_energy_eV": 1.08, "atoms_within_3.6_Å_of_the_guest_xyz": "O -1.13 -1.41 -2.11; O 1.31 1.55 -1.92; O -0.65 2.66 -0.68; O -0.23 -2.80 1.07; O 2.73 -0.41 -1.32; O 1.01 -1.19 2.71; O 1.70 -2.58 -0.58; O -1.49 -1.10 2.54; O -2.74 0.47 -1.51; Si -0.27 -2.18 2.58; O 3.06 -1.18 1.17; Si 3.08 -1.70 -0.39; Si 0.41 2.94 -1.95; Si -2.76 -1.08 -1.97"}, "highest_top": {"distance_from_the_lowest_site_Å": 8.6, "film's_bonds_changed_since_then": "none", "neighbours_Å": "O 2.48, O 2.59, O 2.66, O 2.66, O 2.80", "cell's_moment_μB": 0, "film's_strain_energy_eV": 1.73, "atoms_within_3.6_Å_of_the_guest_xyz": "O 2.38 -0.27 0.63; O -1.26 1.46 -1.72; O -1.53 -2.10 0.53; O -2.65 0.22 -0.02; O 2.04 1.55 -1.14; Si -2.63 1.72 -0.75; Si -2.96 -1.43 -0.05; Si 3.21 0.86 -0.21; Si 2.37 -1.11 2.06; O 1.64 -0.11 3.12"}, "hops": [{"top_eV": 0.82, "neighbours_at_the_top_Å": "O 2.62, O 2.67, O 2.69, O 2.81, O 2.89", "next_site_eV": 0.31, "neighbours_there_Å": "O 2.72, O 2.79, O 2.85, O 3.01, O 3.28, O 3.35, O 3.41", "guest_moves_Å": 6.3, "film's_largest_move_Å": 0.4, "lesser_sites_passed": 2}, {"top_eV": 1.76, "neighbours_at_the_top_Å": "O 2.48, O 2.59, O 2.66, O 2.66, O 2.80", "next_site_eV": 1.3, "neighbours_there_Å": "O 2.55, O 2.71, O 2.84, O 2.86, O 2.90, O 2.91, O 2.98, O 3.02, Si 3.46", "guest_moves_Å": 3.4, "film's_largest_move_Å": 0.5}, {"top_eV": 1.57, "top_is": "a site with next to no barrier beside it", "neighbours_at_the_top_Å": "O 2.50, O 2.61, O 2.65, O 2.77, O 2.81, O 3.19, O 3.23, Si 3.48", "next_site_eV": 1.57, "neighbours_there_Å": "O 2.50, O 2.61, O 2.65, O 2.77, O 2.81, O 3.19, O 3.23, Si 3.48", "guest_moves_Å": 1.8, "film's_largest_move_Å": 0.4}], "film's_bonds_changed_at_the_end": "none", "lasting_change_in_the_film_eV": 0.0}}, "cell 2": {"search": "157 pulls and 6 bands met 19 sites and 5 converged saddles, in 4,548 force calls, of which the last 3,636 gained little or nothing.", "barrier_eV": {"r²SCAN": 2.01, "r²SCAN+rVV10": 1.96, "PBEsol": 1.72, "HSE06": 2.06, "DD-PBE0": 2.05}, "r²SCAN": {"lowest_site": {"film's_bonds_changed": "none", "neighbours_Å": "O 2.74, O 2.75, O 2.81, O 2.92, O 2.99, O 3.04, O 3.28", "cell's_moment_μB": 0, "film's_strain_energy_eV": 1.04, "atoms_within_3.6_Å_of_the_guest_xyz": "O -0.12 2.49 -1.14; O 1.37 -2.28 0.69; O -0.09 -2.45 -1.37; O -2.79 0.56 0.62; O 2.24 1.96 -0.29; O 0.48 -0.58 -2.94; O -2.67 0.16 -1.90; Si 0.81 -3.42 -0.38; Si 1.44 3.01 -1.30"}, "highest_top": {"distance_from_the_lowest_site_Å": 5.1, "film's_bonds_changed_since_then": "none", "neighbours_Å": "O 2.53, O 2.60, O 2.64, O 2.70, O 2.71, O 3.06, O 3.06, O 3.24", "cell's_moment_μB": 0, "film's_strain_energy_eV": 1.62, "atoms_within_3.6_Å_of_the_guest_xyz": "O -2.16 0.79 1.06; O -1.92 -1.70 0.44; O 0.68 2.55 0.01; O 1.84 -1.68 -1.04; O 2.48 0.82 -0.72; Si 2.38 -0.36 -1.86; O 1.17 0.07 -2.82; O -1.00 1.33 -2.56; Si 2.26 2.13 0.25; Si -2.90 -0.65 1.27; O 1.19 -1.57 2.57; Si -0.94 -3.07 0.65; O 2.33 1.55 1.74; Si -2.65 2.14 0.11; Si 1.23 -3.17 -0.60; Si -0.69 3.53 0.04"}, "hops": [{"top_eV": 2.01, "neighbours_at_the_top_Å": "O 2.53, O 2.60, O 2.64, O 2.70, O 2.71, O 3.06, O 3.06, O 3.24", "next_site_eV": 0.14, "neighbours_there_Å": "O 2.83, O 2.86, O 2.94, O 2.94, O 2.98, O 3.03, O 3.05, O 3.06, O 3.19, O 3.25", "guest_moves_Å": 7.7, "film's_largest_move_Å": 0.6, "lesser_sites_passed": 3}, {"top_eV": 1.88, "neighbours_at_the_top_Å": "O 2.53, O 2.61, O 2.67, O 2.71, O 2.73, O 2.90, O 3.16", "next_site_eV": 0.05, "neighbours_there_Å": "O 2.82, O 2.85, O 2.86, O 2.90, O 2.98, O 3.13, O 3.16, O 3.39", "guest_moves_Å": 4.9, "film's_largest_move_Å": 0.4}], "film's_bonds_changed_at_the_end": "none", "lasting_change_in_the_film_eV": 0.0}}}, "run_times": ["further relaxations at one charge, in r²SCAN at the searches' cutoff, in our DFT code, 2 runs (111 atoms): 65 to 68 s each on one H100.", "a stretch of the search for hops, in r²SCAN at the searches' cutoff, in our DFT code, 2 runs (111 atoms): 447 to 587 s each on one H100.", "single points in r²SCAN, with the search for lower states, in our DFT code, 4 runs (110 to 111 atoms): 149 to 353 s each on 8 vCPUs (AMD EPYC 9755).", "single points in r²SCAN, then r²SCAN+rVV10, then PBEsol, with the search for lower states, in our DFT code, 6 runs (111 atoms): 74 to 105 s each on 8 vCPUs (AMD EPYC 9755).", "single points in HSE06, then DD-PBE0, with the search for lower states, in our DFT code, 6 runs (111 atoms): 14 to 20 s each on one H100.", "relaxations of the film with the guest taken out, in r²SCAN at the searches' cutoff, in our DFT code, 2 runs (110 atoms): 180 to 284 s each on 4 vCPUs (AMD EPYC 9755)."]}